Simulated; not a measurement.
{"formula": "Na3Sr2TaS6", "space_group": "C2/m", "property": "spin–orbit splittings at the band edges", "method": {"name": "r²SCAN with spin–orbit coupling", "program": "dft", "known_error": "In our tests on 11 semiconductors with no atom heavier than tellurium, r²SCAN's split-off energies were typically 5% under the measured ones (in Carrier and Wei, arXiv:cond-mat/0403409), while its gaps are usually too narrow, and its spin splittings have had only one test against measurement (Sakano et al., arXiv:1205.3005)."}, "notes": ["The bands, and so the gap, were made self-consistent with spin–orbit coupling, with no atom moved.", "The crystal has an inversion, which with time reversal keeps every level twofold, so no band's spins are split.", "Coordinates of k are in the reciprocal axes of the conventional cell.", "The remaining notes are on the crystal's structure and ground state.", "The gap in r²SCAN is typically 20 to 30% too narrow, by our tests."], "values": {"r²SCAN_gap_without_the_coupling_eV": 1.95, "r²SCAN_gap_with_the_coupling_eV": 1.89, "valence_top_at": "Γ", "conduction_bottom_at": "zone-boundary point k = (0.5, 0.5, −0.5)", "valence_spin_splitting_meV": 0, "valence_spin_splitting_coefficient_α_eV_Å": 0, "conduction_spin_splitting_meV": 0, "conduction_spin_splitting_coefficient_α_eV_Å": 0}, "structure": {"cell": {"a": 7.056, "b": 12.246, "c": 6.946, "beta": 110.09}, "sites": [["Na", "2a", 0, 0, 0], ["Na", "4g", 0, 0.3381, 0], ["Sr", "4h", 0, 0.1674, 0.5], ["Ta", "2d", 0, 0.5, 0.5], ["S", "4i", 0.2879, 0, 0.719], ["S", "8j", 0.219, 0.3568, 0.7282]], "relaxed_in": "r²SCAN", "starting_structure": "a calculated one from the Alexandria database"}, "ground_state": {"method": "r²SCAN", "program": "dft", "energy_above_hull_meV_per_atom": 47, "magnetic_order": "none"}, "notes_on_the_results": {"notes": ["Without the coupling, neither edge is a threefold level that lies clear of the other bands, so no split-off energy is given."]}, "run_times": {"this_property": ["r²SCAN+SOC single point with band energies (12 atoms, 36 k-points, with a search for the band edges over many further k-points): 16 s on 16 vCPUs (Intel Xeon)."]}}